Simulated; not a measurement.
{"formula": "CrSi2", "space_group": "P6_222", "property": "point defect", "of": {"defect": "Al on Si's site"}, "method": {"name": "HSE06 supercell at one k-point, with the atoms held where r²SCAN left them after a search in PBEsol, and corrected for its size", "program": "VASP 6.6.1, with our DFT code for the band gap and the permittivities, and pydefect 0.10.1 for the correction", "known_error": "Only two deep acceptors' levels were checked, which were 0.06 and 0.13 eV deeper than measured."}, "notes": ["Charges from +1 to −1 were calculated, in a supercell of 72 atoms whose images lie 9.9 Å apart. There, at one mean-value k-point, away from Γ, VASP relaxed six defect structures with PBEsol, and then, with r²SCAN, the best at each charge that the defect held. A relaxation stops, often at its first step in the second functional, once it is predicted to gain under 4 meV more in the first or 8 meV in the second, and that gain is counted. One that runs out of steps may have up to 50 meV left. The size correction (after Kumagai and Oba) uses a static permittivity of 49 to 56 by axis.", "Only the nearest neighbours are listed, so longer bonds may be left out.", "The remaining notes are on the crystal's structure and ground state.", "A real form can lie above another if it is made at high pressure or temperature. DFT can also misrank two forms, as r²SCAN puts rutile above anatase, and hcp Co above bcc.", "r²SCAN puts the magnetic metals Cr, Fe and Co too low in energy beside many of their compounds, so one that has been made can seem unstable, most of all where that element is among its competing phases.", "In an intermetallic compound, boride, carbide or silicide of a transition metal, the gap in r²SCAN can be too wide as well as too narrow."], "caution": "Some of these results are doubtful; see the notes after them.", "structure": {"cell": {"a": 4.365, "c": 6.314}, "sites": [["Cr", "3c", 0.5, 0, 0], ["Si", "6i", 0.1662, 0.3324, 0]], "relaxed_in": "r²SCAN", "starting_structure": "a measured one from the Crystallography Open Database"}, "values": {"host_band_gap_eV": 1.38, "stable_charges": [0, -1], "further_charges_may_be_stable": true, "transition_levels": [{"charges": "0/-1", "above_valence_band_eV": null, "below_conduction_band_eV": null}]}, "ground_state": {"method": "r²SCAN", "program": "our DFT code", "energy_above_hull_meV_per_atom": 21, "magnetic_order": "none"}, "notes_on_the_results": {"notes": ["VASP then ran HSE06 on two of the defect's structures and on the perfect cell, with the atoms held. Those are the states that were stable in r²SCAN or might become so, and the hybrid hasn't tested any other charge. The valence-band top is the perfect cell's highest level, moved by r²SCAN's step from its k-point to the true top, and the gap of 1.4 eV is HSE06's by our DFT code.", "As the Fermi level rises through the gap, the defect's charge goes from 0 to −1. (0/−1) isn't settled: at a charge of 0, not every starting structure settled in the search for a distortion that traps its hole. It isn't known whether the defect can turn positive.", "Counting from the valence-band top, the study from r²SCAN's energies, in the same gap, has (0/−1) not settled.", "At a charge of −1, it has 5 Si at 2.46 to 2.53 Å and 5 Cr at 2.49 to 2.56 Å, where Si had 5 Cr at 2.45 to 2.52 Å and 5 Si at 2.45 to 2.52 Å.", "In HSE06 some of the charge is in a band at a charge of 0, so that state is left out.", "These further numbers aren't settled. A state at a charge of 0 isn't counted, since some of the charge is in a band. If it is counted, then by HSE06's own states, at 0 and −1, (0/−1) lies 0.18 eV above the valence-band top. The energy of so spread a hole depends on the cell. At its one k-point, the perfect crystal's highest filled level lies 0.13 eV below the valence-band top, and the hole gains up to 0.16 eV by exchange with itself.", "The remaining notes are on the crystal's structure and ground state.", "The crystal lies 21 meV per atom above another structure of this formula, one from the Materials Project in space group I4/mmm."]}, "run_times": {"this_property": ["Our DFT code, r²SCAN single point (9 atoms, 108 k-points): 5 s on 4 vCPUs (AMD EPYC).", "Our DFT code, HSE06 single point with band energies (9 atoms, 180 k-points, bands at 2 k-points): 39 s on 16 vCPUs (AMD EPYC).", "Our DFT code, r²SCAN single point with band energies (9 atoms, 245 k-points, bands at 4 k-points): 5 s on 4 vCPUs (AMD EPYC).", "Our DFT code, r²SCAN DFPT Γ-point phonons, permittivity and Born charges with their ground state (9 atoms, 486 k-points, 486-point k-mesh for the density and further k-points of its own for the field's response): 30 s on 16 vCPUs (AMD EPYC).", "pydefect, finite-size charge corrections, 6 runs: 2 to 3 s each on 4 vCPUs (AMD EPYC), summing to 13 s.", "Its runs, timed or not, include those on the perfect crystal, and the semilocal search for the defect's structures."]}}